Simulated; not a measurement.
{"formula": "MgZrPt6", "space_group": "P4/mmm", "property": "Bader charges", "method": {"name": "r²SCAN, with Bader's analysis of the density", "program": "our DFT code", "known_error": "In our tests on over 100 crystals, our DFT code's and VASP's mean charges of an element differed by 0.01 e in the median, and by about 0.3 e at most, in perchlorates, where our DFT code's match a calculation with all the electrons."}, "notes": ["A Bader charge is not an oxidation state: in a salt it's usually smaller, and in an alloy it also counts how the atoms share the space.", "Our own script averages the atoms' charges, and gives any maximum of the density on a bond between two like atoms of a non-metal or metalloid to those atoms.", "Electrons between the atoms, as in an electride, count as an atom's unless the density has a maximum there.", "The values leave out spin–orbit coupling."], "structure": {"cell": {"a": 3.988, "c": 7.893}, "sites": [["Mg", "1a", 0, 0, 0], ["Zr", "1b", 0, 0, 0.5], ["Pt", "1c", 0.5, 0.5, 0], ["Pt", "1d", 0.5, 0.5, 0.5], ["Pt", "4i", 0, 0.5, 0.2472]], "relaxed_in": "r²SCAN", "starting_structure": "a calculated one from the Alexandria database"}, "values": {"mean_charges_e": {"Mg": 1.65, "Zr": 1.95, "Pt": -0.6}, "mean_basin_volumes_Å3": {"Mg": 5.0, "Zr": 11.2, "Pt": 18.2}}, "ground_state": {"method": "r²SCAN", "program": "our DFT code", "energy_above_hull_meV_per_atom": 0, "magnetic_order": "none"}, "run_times": {"this_property": ["Our DFT code, r²SCAN single point with Bader charges (8 atoms, 810 k-points): 22 s on 4 vCPUs (AMD EPYC)."]}}